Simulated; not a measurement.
{"subject": "Diffusion of one Hf adatom on bare AlN(10-10)", "series": ["Adatoms on bare AlN(10-10), in which the adatom changes", "Hf adatoms on bare faces of compounds and semiconductors, in which the substrate changes"], "substrate": "The cell has Al₄₈N₄₈ and one adatom, in 10.56 × 9.95 Å at 118°, and is 24.4 Å high. The slab was cut from the bulk crystal, with 4 bilayers and a bare, relaxed back. The lowest 2 are held. Its lattice constants are r²SCAN+rVV10's. The clean slab was relaxed in each semilocal method, also from one random shake, which found nothing lower by over 0.02 eV.", "method": {"r²SCAN+rVV10": "Plane-wave PAW in the DFT code, with a cutoff of 510 eV (the middle of a smooth one), 2 × 2 k-points centred on Γ, Gaussian smearing of 0.01 eV extrapolated to zero, and a dipole correction. Spin is collinear, with a free moment. Each site and saddle is converged to 0.03 eV/Å on DFT's own forces, and each saddle's DFT curvature along its path is negative or nearly zero, unless a doubt says otherwise. Forces had an SCF tolerance of 1e-6 eV an atom, which is looser than the default. Each energy had the default, and the program's search for lower electronic states.", "rev-vdW-DF2": "Converged in the same way in the same cell, with a cutoff of 510 eV. Its points began at r²SCAN+rVV10's, and it had no search of its own for other sites or paths.", "PBEsol": "Converged in the same way in the same cell, with a cutoff of 510 eV. Its points began at r²SCAN+rVV10's, and it had no search of its own for other sites or paths.", "HSE06+D3(BJ)": "Single points on r²SCAN+rVV10's structures, at 510 eV, with the search for lower electronic states. D3 has its published weights, under which its coefficients can jump along a path, so the barriers are HSE06's without it. Only each route's highest saddle was repeated.", "search": "The learned potential PET-MAD-S v1.6.0 and then PET-OMat-S v1.0.0, corrected to this case's 36 r²SCAN+rVV10 points, proposed the structures. From 14 unlike places it found 1 site and traced 3 paths between sites. Exchange with the surface's atoms isn't covered. Every energy here is DFT's, but which sites a saddle joins, and the stability of each point in other directions, rest on that corrected potential. One more round let routes stop at minima beneath the surface that lie above the lowest site, and gave no clearly lower route on the corrected potential.", "left_out": "The energies have no zero-point or thermal part, and no spin–orbit coupling. The cell is neutral, and the surface has no defects but those named."}, "known_errors": ["Against 87 measured barriers on flat faces, mostly of metals, r²SCAN+rVV10's median error is 26% (0.08 eV), more often too high than too low, which misses our mark of 20%. Between cases that share an adatom or a substrate and differ by over 0.1 eV, it has the right order in 169 of 186 pairs, with a mean error of 47% of the mean difference. The measurements have errors too, and those of different laboratories sometimes differ severalfold. Only 9 of them aren't on metals (Ge(001), Si(001), TiO2(110), graphene), and there the median error is 31% (0.09 eV), or 26% in PBEsol.", "Against 26 measured adsorption energies of metal atoms, nearly all on metals, r²SCAN+rVV10's median error is 26% (0.53 eV; always guessing the measured median gives 15%), and it binds too strongly in 21. That misses our mark of 10%.", "A harder search from other starts, begun on another potential, was made for 19 random cases of this sort (4 slower ones, on the less symmetric faces above all, had not ended, and may do worse). It changed 1 of 18 barriers by over 0.03 eV (+0.12 eV), and 3 more had a value in only one of the searches. Rearranged structures are only met by chance, and it met one over 0.1 eV below the usual search's lowest in 4 of those cases. In one its lowest site was 0.1 eV (3%) lower.", "Thicker or wider slabs of this sort weren't tried with an adatom."], "meanings": "An adsorption energy is from the clean slab and the free atom, and is negative where the atom binds. A barrier for hopping is the highest saddle on the lowest route that was found from the adatom's lowest site to a copy of it, less that site's energy. A structure counts as rearranged, and not as a site, if an atom of the slab has left its place, or if the adatom lies over 2 Å below where it would touch the slab from above (by covalent radii).", "doubts": ["Some of these results are doubtful; see the notes after them."], "energies_eV": {"barrier for hopping, in the easiest direction": {"r²SCAN+rVV10": 1.077, "rev-vdW-DF2": 1.084, "PBEsol": 1.267, "HSE06": 0.99}, "barrier for hopping, in any other direction": {"r²SCAN+rVV10": 3.311, "rev-vdW-DF2": 3.22, "PBEsol": 3.52, "HSE06": 3.158}, "adsorption energy": {"r²SCAN+rVV10": -4.991, "rev-vdW-DF2": -4.829, "PBEsol": -5.27, "HSE06+D3(BJ)": -4.866}, "adsorption energy in the rearranged structure": {"r²SCAN+rVV10": -6.1}}, "agreement_between_methods": ["The barrier for hopping spans 0.277 eV among these 4 methods, or 25% of their mean size.", "The adsorption energy spans 0.441 eV among these 4 methods, or 9% of their mean size.", "They agree on the sign of each energy that more than one of them gives."], "rates_per_second": {"about": "At 25, 100, 250 and 400 °C, for crossing one copy of that saddle from the site that its barrier counts from, by transition-state theory with no tunnelling or recrossing. Every method takes r²SCAN+rVV10's prefactors, which treat the adatom alone, on a held slab, as a quantum harmonic oscillator. The prefactors haven't been checked against measurements, and an error of 0.1 eV in a barrier changes a rate 49-fold at 25 °C and 5.6-fold at 400 °C.", "hopping, in the easiest direction": {"prefactor": "7.0e12, 7.0e12, 6.9e12, 6.9e12 (from vibrations of 3.2, 3.8 and 5.9 THz at the site, and 1.8 and 6.1 THz across the saddle)", "r²SCAN+rVV10": "4.4e-6, 2.0e-2, 2.9e2, 6.0e4", "rev-vdW-DF2": "3.3e-6, 1.6e-2, 2.5e2, 5.3e4", "PBEsol": "2.7e-9, 5.4e-5, 4.3e0, 2.3e3", "HSE06": "1.3e-4, 3.0e-1, 2.0e3, 2.7e5", "fastest_over_slowest": "4.8e4, 5.5e3, 4.7e2, 1.2e2"}, "hopping, in any other direction": {"prefactor": "1.9e13, 1.9e13, 1.9e13, 1.8e13 (from vibrations of 3.2, 3.8 and 5.9 THz at the site, and 1.8 and 2.3 THz across the saddle)", "r²SCAN+rVV10": "2.1e-43, 3.6e-32, 2.4e-19, 3.0e-12", "rev-vdW-DF2": "7.2e-42, 6.1e-31, 1.8e-18, 1.4e-11", "PBEsol": "6.1e-47, 5.4e-35, 2.3e-21, 8.2e-14", "HSE06": "8.0e-41, 4.2e-30, 7.0e-18, 4.2e-11", "fastest_over_slowest": "1.3e6, 7.7e4, 3.1e3, 5.1e2"}}, "routes_in_r²SCAN+rVV10": {"barrier for hopping, in the easiest direction": "The route runs along [1-210]. On the corrected potential the route has 1 move, of 3.1 Å, and advances by (-2.7, -1.5) Å.", "barrier for hopping, in any other direction": "The route runs across [1-210]. On the corrected potential the route has 1 move, of 5.0 Å, and advances by (-2.3, 4.4) Å."}, "sites_and_saddles_in_r²SCAN+rVV10": {"lowest site": {"nearest_neighbours_A": "2 N at 2.02, 1 Al at 2.66, 2 Al at 2.76", "height_over_the_clean_slab's_outermost_atom_A": 1.51, "most_displaced_atom_of_the_slab": "Al, by 0.40 Å", "adatom's_Bader_charge_e": 1.06, "adatom's_Hirshfeld_moment_muB": 0.69, "cell's_moment_muB": 2.0, "highest_filled_and_lowest_empty_level_at_the_sampled_k_points_from_the_vacuum_eV": {"r²SCAN+rVV10": [-3.85, -2.72], "HSE06+D3(BJ)": [-3.91, -2.56]}, "atoms_around_the_adatom_A": "Hf 0.00 0.00 0.00; N -1.32 -0.52 -1.44; N 1.17 0.81 -1.44; Al -0.37 0.70 -2.54; Al -0.42 -2.34 -1.41; Al 2.18 -0.95 -1.41; N 1.13 -2.10 -2.44; N -1.24 2.33 -2.44; Al -3.04 -0.83 -2.25; Al 2.39 2.06 -2.25; Al -2.92 2.23 -1.63; Al -0.23 3.67 -1.63"}, "saddle of the hop in the easiest direction": {"energy_over_the_lowest_site_eV": 1.077, "nearest_neighbours_A": "1 N at 1.92", "height_over_the_clean_slab's_outermost_atom_A": 1.79, "most_displaced_atom_of_the_slab": "Al, by 0.36 Å", "adatom's_Bader_charge_e": 0.65, "adatom's_Hirshfeld_moment_muB": 0.69, "highest_filled_and_lowest_empty_level_at_the_sampled_k_points_from_the_vacuum_eV": {"r²SCAN+rVV10": [-3.65, -2.67], "HSE06+D3(BJ)": [-3.8, -2.43]}, "adatom's_rough_share_of_the_motion_along_the_path": 0.96, "atoms_around_the_adatom_A": "Hf 0.00 0.00 0.00; N 0.31 -0.56 -1.81; Al -1.17 2.21 -1.71; Al 1.24 -2.29 -1.70; Al -1.40 -0.79 -2.66; Al 1.46 0.73 -2.66; N -2.22 0.89 -2.65; N 0.51 2.35 -2.64; N -2.40 -2.03 -1.79; N 3.05 0.87 -1.79"}, "saddle of the hop in another direction": {"energy_over_the_lowest_site_eV": 3.311, "nearest_neighbours_A": "2 Al at 2.83", "height_over_the_clean_slab's_outermost_atom_A": 2.17, "most_displaced_atom_of_the_slab": "Al, by 0.09 Å", "adatom's_Bader_charge_e": 0.07, "adatom's_Hirshfeld_moment_muB": 1.41, "cell's_moment_muB": 2.0, "highest_filled_and_lowest_empty_level_at_the_sampled_k_points_from_the_vacuum_eV": {"r²SCAN+rVV10": [-4.33, -3.19], "HSE06+D3(BJ)": [-4.55, -2.81]}, "adatom's_rough_share_of_the_motion_along_the_path": 0.94, "atoms_around_the_adatom_A": "Hf 0.00 0.00 0.00; Al 1.21 1.10 -2.30; Al -1.59 -0.40 -2.30; N 0.14 -0.27 -3.01; N 0.34 2.65 -2.18; N -2.39 1.19 -2.18; Al 1.04 -1.94 -2.95; N -0.06 -3.19 -2.17; N 2.68 -1.73 -2.17; Al -1.30 2.43 -2.95"}, "rearranged structure": {"energy_over_the_lowest_site_eV": -1.109, "nearest_neighbours_A": "1 N at 1.95, 1 N at 2.02, 1 N at 2.09", "height_over_the_clean_slab's_outermost_atom_A": 0.31, "most_displaced_atom_of_the_slab": "Al, by 3.79 Å, with its neighbours 1 N at 2.08, 1 N at 2.11, 1 Al at 2.58, 1 Al at 2.81, 1 Al at 2.89, 1 Hf at 3.28 Å", "adatom's_Bader_charge_e": 2.07, "adatom's_Hirshfeld_moment_muB": 0.0, "highest_filled_and_lowest_empty_level_at_the_sampled_k_points_from_the_vacuum_eV": {"r²SCAN+rVV10": [-4.48, -3.21]}, "atoms_around_the_adatom_A": "Hf 0.00 0.00 0.00; N -0.99 1.66 -0.30; N 1.51 0.34 -1.29; N -1.30 -1.21 -1.11; N 1.29 -2.43 -0.36; Al 2.51 1.64 -0.36; Al 2.38 -1.32 -1.38; Al -0.38 -2.86 -1.11; Al 0.03 2.99 -1.10; Al -2.69 1.56 -1.03; Al 2.55 -1.69 1.17; Al -3.03 -1.27 -0.50; Al 1.16 0.90 -3.04; Al -1.56 -0.59 -2.94; N 1.66 3.20 -0.32; N -3.82 0.30 -0.29; N 0.08 -0.41 -3.85; N 0.27 2.54 -2.97; N -2.45 1.07 -2.91; N 3.90 -1.19 -0.33"}}, "clean_surface": {"band_edges_on_a_Γ_centred_2x2_mesh_from_the_vacuum_eV": {"r²SCAN+rVV10": [-5.83, -2.68], "HSE06+D3(BJ)": [-6.3, -2.43]}, "the_same_at_the_k_points_of_the_adatom's_runs,_which_can_miss_the_edges": {"r²SCAN+rVV10": [-5.83, -2.68], "HSE06+D3(BJ)": [-6.3, -2.43]}}, "free_atom": {"moment_muB": {"r²SCAN+rVV10": 2.0, "rev-vdW-DF2": 2.0, "PBEsol": 2.0, "HSE06+D3(BJ)": 2.0}}, "notes_on_the_results": {"doubts": ["The search met a structure in which the atom has gone beneath the surface, or displaced or reacted with its atoms, and which is 1.11 eV lower in r²SCAN+rVV10. So any barriers are those of a metastable adatom, and the barrier to that structure, which wasn't calculated, may be lower.", "In r²SCAN+rVV10 the spin differs between a site and its saddle. The barrier assumes that it changes freely, and a crossing of the two states elsewhere on the path could lie higher."]}, "run_times": ["r²SCAN+rVV10 relaxation of a clean slab (96 atoms): 56 s on 16 vCPUs (AMD EPYC).", "search for sites and paths on the learned potential PET-MAD-S v1.6.0 (97 atoms): 351 s on 8 vCPUs (AMD EPYC).", "r²SCAN+rVV10 single points that steer the search in the DFT code, 7 runs (97 atoms): 235 to 470 s each on 16 vCPUs (AMD EPYC, AMD EPYC 9755, Intel Xeon, Intel Xeon 6975P-C).", "search for sites and paths on the learned potential PET-OMat-S v1.0.0, corrected to the DFT points so far, 4 runs (97 atoms): 107 to 524 s each on 8 vCPUs (AMD EPYC, Intel Xeon).", "r²SCAN+rVV10 points that settle a minimum, and its search for lower states, in the DFT code, 2 runs (97 atoms): 365 to 443 s each on 16 vCPUs (AMD EPYC).", "r²SCAN+rVV10 points that settle a saddle, and its search for lower states, in the DFT code, 2 runs (97 atoms): 1,350 to 2,139 s each on 16 vCPUs (AMD EPYC, Intel Xeon).", "r²SCAN+rVV10 single point of a clean slab, with the search for lower states, in the DFT code (96 atoms): 42 s on 16 vCPUs (AMD EPYC).", "r²SCAN+rVV10 states of a free atom in the DFT code (1 atoms): 101 s on 8 vCPUs (AMD EPYC).", "r²SCAN+rVV10 single point of a clean slab, for its band edges, in the DFT code (96 atoms): 10 s on one H200.", "r²SCAN+rVV10 single points for the adatom's vibrations in the DFT code, 3 runs (97 atoms): 177 to 290 s each on 16 vCPUs (AMD EPYC, Intel Xeon 6975P-C).", "rev-vdW-DF2 relaxation of a clean slab, 2 runs (96 atoms): 24 to 69 s each on 16 vCPUs (AMD EPYC).", "rev-vdW-DF2 single point of a clean slab, with the search for lower states, in the DFT code (96 atoms): 47 s on 16 vCPUs (AMD EPYC).", "rev-vdW-DF2 states of a free atom in the DFT code (1 atoms): 42 s on 8 vCPUs (AMD EPYC).", "rev-vdW-DF2 points that settle a minimum, and its search for lower states, in the DFT code (97 atoms): 514 s on 16 vCPUs (Intel Xeon).", "rev-vdW-DF2 points that settle a saddle, and its search for lower states, in the DFT code, 2 runs (97 atoms): 421 to 1,036 s each on 16 vCPUs (Intel Xeon).", "PBEsol relaxation of a clean slab, 2 runs (96 atoms): 17 to 50 s each on 16 vCPUs (AMD EPYC).", "PBEsol single point of a clean slab, with the search for lower states, in the DFT code (96 atoms): 44 s on 16 vCPUs (AMD EPYC).", "PBEsol states of a free atom in the DFT code (1 atoms): 37 s on 8 vCPUs (AMD EPYC).", "PBEsol points that settle a minimum, and its search for lower states, in the DFT code (97 atoms): 99 s on 16 vCPUs (AMD EPYC).", "PBEsol points that settle a saddle, and its search for lower states, in the DFT code, 2 runs (97 atoms): 259 to 445 s each on 16 vCPUs (Intel Xeon).", "HSE06+D3(BJ) single point of a clean slab, with the search for lower states, in the DFT code (96 atoms): 28 s on one H100.", "HSE06+D3(BJ) states of a free atom in the DFT code (1 atoms): 104 s on 8 vCPUs (AMD EPYC).", "HSE06+D3(BJ) single point of a clean slab, for its band edges, in the DFT code (96 atoms): 8 s on one H100.", "HSE06+D3(BJ) single points, with the search for lower states, in the DFT code (97 atoms): 4,323 s on 32 vCPUs (Intel Xeon)."]}